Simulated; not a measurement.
{"formula": "ThPo2", "space_group": "P-3m1", "property": "one free layer's structure and bands, and the energy to peel it off the crystal", "method": {"name": "r²SCAN+rVV10, with HSE06 for the gap that is marked so", "program": "dft", "known_error": "In our tests its exfoliation energies lay within the wide scatter of measurements for three crystals and 35% under the one measurement for a fourth, the gaps of 11 monolayers were on average a fifth narrower than tunnelling spectra give on a substrate (which itself narrows them), and the ionisation energies of three dichalcogenides were within 0.15 eV of the usual values on a substrate, so that with the narrow gaps their affinities came out 0.4 to 0.6 eV too large, while wide-gap BN's ionisation energy was 1.5 eV too small. Those tests were all without HSE06."}, "notes": ["The layer's other figures leave out spin–orbit coupling.", "The layer was relaxed with about 14 Å of vacuum between its images, keeping its symmetry, and wasn't tested for distortions or unstable vibrations. Its cell is converged to about 0.3% by its stress, with any steps made between relaxations in fixed cells.", "The space group and the ground state are the bulk crystal's, as are the sizes of the errors in the later notes, though their warnings about the method hold for the layer too.", "The remaining notes are on the crystal's structure and ground state.", "Nearly all the compounds of Po from which the hull is built are copies of like elements' compounds, so a missing competing phase is likelier than usual.", "Without spin–orbit coupling, the gap in r²SCAN+rVV10 of a compound of Pb, Bi or Po can be far wider than the real one, as it is in PbTe and Bi₂Te₃.", "With spin–orbit coupling a gap in r²SCAN+rVV10 is usually too narrow, so it needn't be nearer the real one than the gap without."], "caution": "Some of these results are doubtful; see the notes after them.", "structure": {"free_layer": {"layer_group_in_its_standard_setting": "p-3m1", "cell": {"a": 4.562, "b": 4.562, "gamma": 120.0}, "columns": ["element", "x", "y", "height_Å"], "atoms": [["Th", 0.0, 0.0, 0.0], ["Po", 0.3333, 0.6667, -1.86], ["Po", 0.6667, 0.3333, 1.86]], "relaxed_in": "r²SCAN+rVV10"}, "bulk_crystal": {"cell": {"a": 4.548, "c": 7.044}, "sites": [["Th", "1a", 0, 0, 0], ["Po", "2d", "1/3", "2/3", 0.2659]], "relaxed_in": "r²SCAN+rVV10", "starting_structure": "a guess, made by putting other elements into another crystal's structure, with its cell estimated from like compounds, by learned potentials and a fit to DFT's volumes"}}, "values": {"exfoliation_energy_meV_per_Å2": 16.7, "exfoliation_energy_meV_per_atom": 100, "layer_band_gap_eV": 1.68, "layer_gap_is_direct": false, "layer_least_direct_gap_eV": 2.01, "layer_valence_top_at": "Γ", "layer_conduction_bottom_at": "M", "layer_band_gap_hse06_eV": 1.8, "layer_band_gap_with_spin_orbit_eV": 1.07, "layer_ionisation_energy_eV": 5.72, "layer_electron_affinity_eV": 4.04, "layer_magnetic_order": "none", "layer_thickness_between_outermost_nuclei_Å": 3.72, "layer_strain_when_freed_percent": 0.3, "layer_spacing_in_the_crystal_Å": 7.04, "shortest_contact_between_layers_Å": 4.21}, "ground_state": {"method": "r²SCAN+rVV10", "program": "dft", "energy_above_hull_meV_per_atom": 53, "magnetic_order": "none"}, "notes_on_the_results": {"notes": ["Where the edges lie is less sure than the gap, since other valleys may come close.", "In HSE06, by the DFT code, at the same positions and without spin–orbit coupling, the layer's gap is 1.80 eV, indirect by 0.46 eV. The crystal's gap in HSE06 is 1.43 eV.", "In the DFT code's r²SCAN+rVV10, the layer's gap is 1.07 eV with spin–orbit coupling and 1.68 eV without.", "The shortest contact between the crystal's layers is Po–Po, which may be partly a chemical bond, unlike those in the van der Waals crystals of our tests.", "The remaining notes are on the crystal's structure and ground state.", "The crystal lies 53 meV per atom above another structure of this formula, one built by analogy with a form of UTe₂, in space group Immm."]}, "run_times": {"this_property": ["r²SCAN+rVV10 single point, 7 runs (3 atoms): from 4 s (100 k-points) to 12 s (25 k-points, cell with vacuum) on 4 vCPUs (AMD EPYC), summing to 54 s.", "r²SCAN+rVV10 relaxation in a fixed cell, 3 runs (3 atoms, 25 k-points, cell with vacuum, 4 steps): 19 to 29 s each on 4 vCPUs (AMD EPYC), summing to 72 s.", "r²SCAN+rVV10 single point with band energies, 6 runs (3 atoms, 25 k-points, cell with vacuum): from 7 s (bands at 12 k-points) to 16 s (bands at 50 k-points) on 4 vCPUs (AMD EPYC), summing to 68 s.", "HSE06 single point with band energies, 2 runs (3 atoms): 20 s (144 k-points, bands at 2 k-points) and 21 s (36 k-points, bands at 5 k-points, cell with vacuum) on 16 vCPUs (AMD EPYC).", "r²SCAN+rVV10+SOC single point with band energies (3 atoms, 36 k-points, bands at 11 k-points, cell with vacuum): 42 s on 4 vCPUs (AMD EPYC).", "r²SCAN+rVV10+SOC single point with band energies (3 atoms, 36 k-points, with a search for the band edges over many further k-points, cell with vacuum): 1.9 min on 16 vCPUs (AMD EPYC).", "Together these used 57 vCPU-minutes."]}}